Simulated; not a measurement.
{"title": "Dissociative adsorption, on bare Rh(111): SiH₃(NiPr₂) dissociates at its bond to NiPr₂", "sort": "dissociative adsorption", "process": "Steps of this sort occur in chemical vapour and atomic layer deposition. These molecules and this surface are one of many combinations that were calculated for comparison, and need not be a working process.", "equation": "SiH₃(NiPr₂) → SiH₃* + NiPr₂*", "notation": "A star marks what is bound to the surface. NiPr₂ is diisopropylamido.", "surface": "bare Rh(111)", "molecules": ["SiH₃(NiPr₂), (diisopropylamino)silane (DIPAS)"], "series": [{"series": "on several surfaces: SiH₃(NiPr₂) dissociates at its bond to NiPr₂", "what_changes": "the surface", "here": "bare Rh(111)"}, {"series": "on bare Rh(111): SiH₃L dissociates at its bond to L", "what_changes": "the ligand L", "here": "NiPr₂"}], "method": {"slab": "The slab was cut from the bulk crystal, with 4 atomic layers. The lowest 2 are held at the bulk's places. The cell has r²SCAN+rVV10's own lattice constants. For this record DFT relaxed all but the 32 held atoms of the slab's 64 (Rh₆₄), in a periodic cell of 10.71 by 10.71 Å at 120° (0.99 nm²) that is 25 Å high.", "dft": "Plane-wave PAW DFT in our DFT code, with a cutoff of 510 eV (around which the plane waves fade out), a 3×3 mesh of k-points centred on Γ, Gaussian smearing of 0.2 eV and a dipole correction. Each gas is one molecule in a box, at the same cutoff. Structures were converged on r²SCAN+rVV10's own forces, to 0.03 eV/Å unless a doubt says otherwise, by our optimiser, in which a learned potential only chooses the next point. Each energy is then a single point with a search for lower electronic states, magnetic ones included. That search keeps the metal's magnetic order. The values in rev-vdW-DF2 and RPBE are such single points on r²SCAN+rVV10's structures, and not those methods' own minima or saddles. RPBE has no dispersion term, so can put a state that dispersion binds, as it does a large adsorbed molecule, far too high.", "search": "Paths were searched with the potential PET-MAD (PET-MAD-S 1.6, learned from r²SCAN without spin), with D3(BJ) added. From 3 choices of reacting atoms it relaxed 240 poses with the bonds half made, tried to climb from 0 of them to saddles, and drove the bonds from 78 other starts, and found 0 paths. The choices were of these sorts: over one Rh atom; with the molecule's Si brought to a Rh atom bonded to nine Rh, and its N to a Rh atom bonded to nine Rh; with only the ligand brought to a Rh atom bonded to nine Rh. A second learned potential made 64 further searches for saddles and relaxed 200 poses of the adsorbed gas. The product that is given began as the second potential's proposal. A path, or another reaction altogether, may exist."}, "known_errors": ["This sort of step missed our check against measurements. Against 10 barriers from the gas to the dissociation of H₂, CH₄ and NH₃ on elemental metals, derived from experiments, r²SCAN+rVV10 was off by 0.34 eV on average (55% of their mean size), and too low in 9. Of 24 differences over 0.3 eV between those cases, r²SCAN+rVV10 had the right sign in 24, and was off by 0.26 eV (35%) on average. Most of the references are for a rigid face, where ours relaxes. That of H₂ on Ru is on the way in from the gas, where ours is a later saddle. No precursor was checked.", "In 97 random steps of this kind, searched with one potential, a second search with twice the tries found a path more than 0.1 eV lower, or one with no barrier, in 16, where barriers averaged 0.9 eV. Three slower ones hadn't ended, and neither search can find a mechanism that wasn't among its routes.", "On our structures, mostly of non-metals, VASP's single points repeated 133 of r²SCAN+rVV10's barriers to 0.008 eV on average (1% of their mean size), and 159 reaction energies to 0.012 eV (1%). A finer k-mesh moved such values by under 0.01 eV on average (under 1%), and by 0.17 eV at most.", "Energies are electronic ones, extrapolated to no smearing, with no zero-point, thermal or entropy terms and no spin–orbit coupling. They hold for this slab and coverage, and the slab's size wasn't varied for this case."], "doubts": ["Some of these results are doubtful; see the notes after them."], "reacting_bonds": {"where_the_product's_search_began": "with only the ligand brought to a Rh atom bonded to nine Rh", "bonds_to_break": ["Si65–N72"], "pairs_that_the_search_drew_together": ["N72–Rh55"]}, "outcome": "No path for this step was found, so the barrier is unknown. One search ended thus: “The search with the potential found no path.” The product is the lowest that a separate search with the potential found, relaxed by DFT.", "values": [{"quantity": "barrier", "definition": "No path was found.", "eV": null}, {"quantity": "reaction energy, with further reactions", "definition": "The energy of the surface after the step less that of the reactants apart. It's negative where the step releases energy. It isn't that of the equation as written, since other bonds have changed too (in the surface after the step, Rh50–Si65, Rh51–Si65, Rh51–H66, Rh57–H68, Rh58–H68, Rh62–Si65 and Rh62–H68 formed, and Si65–H66 and Si65–H68 parted).", "eV": {"r²SCAN+rVV10": -3.83, "rev-vdW-DF2": -3.2, "RPBE": -0.89}, "agreement": "The slab's 2 methods with dispersion agree on the sign, and span 0.63 eV, or 16% of r²SCAN+rVV10's value. RPBE, without dispersion, has the same sign as r²SCAN+rVV10."}], "notes": ["In rev-vdW-DF2 the atoms' moments differ much from r²SCAN+rVV10's in the surface before the step and the surface after the step.", "In RPBE the atoms' moments differ much from r²SCAN+rVV10's in the surface before the step and the surface after the step."], "states": {"about": "All of these are r²SCAN+rVV10's, unless a key names another method. An atom's number is its place in the cell, and a bonded neighbour is any atom within about 1.3 times the sum of the covalent radii, which at a saddle can be a mere contact. Energies count from the surface before the step, with any arriving gas far away. Stiff vibrations are the harmonic ones above 1300 cm⁻¹, of the atoms around the reacting bonds alone. Atoms' moments are Hirshfeld's. Where a molecule has no bound empty level, its LUMO is a state of its box. A d band's centre is taken from 10 eV below the Fermi level to 5 eV above. The dipole is the whole cell's, and is positive where its positive end is on top.", "in_order": [{"state": "the surface before the step", "is": "a minimum", "bonded_neighbours_Å": {"Rh55": "9 Rh at 2.66 to 2.68"}, "bader_charges_e": {"Rh55": -0.05}, "moments_muB": {"cell": 0.5, "Rh55": -0.46}, "work_function_eV": 5.22, "d_band_centres_from_the_fermi_level_eV": {"Rh55": -1.95}, "cell's_moment_by_method_muB": {"r²SCAN+rVV10": 0.5, "rev-vdW-DF2": 0.0, "RPBE": 0.0}, "dipole_e_Å": 0.01}, {"state": "the arriving gas", "is": "a molecule of SiC₆H₁₇N", "lengths_Å": {"Si65–N72": 1.72}, "stiff_vibrations_per_cm": [1373, 1407, 2146, 2210, 2216, 3000, 3028], "bonded_neighbours_Å": {"Si65": "H67 1.48, H68 1.48, H66 1.49, N72 1.72", "N72": "C70 1.47, C73 1.47, Si65 1.72"}, "bader_charges_e": {"Si65": 2.9, "N72": -1.54}, "homo_lumo_gap_eV": {"r²SCAN+rVV10": 4.97}}, {"state": "the surface after the step", "is": "a minimum", "energy_eV": -3.83, "lengths_Å": {"Si65–N72": 4.43, "N72–Rh55": 2.14}, "stiff_vibrations_per_cm": [1355, 1382, 1944, 2149, 2539, 2645], "bonded_neighbours_Å": {"Rh55": "N72 2.14, 9 Rh at 2.59 to 2.79", "Si65": "H67 1.49, Rh62 2.27, Rh50 2.27, Rh51 2.30", "N72": "C73 1.49, C70 1.49, Rh60 2.10, Rh55 2.14"}, "bader_charges_e": {"Rh55": 0.15, "Si65": 1.81, "N72": -0.95, "sum over the atoms from the gas": 0.62}, "moments_muB": {"cell": 2.12, "Rh55": -0.1, "Si65": 0.01, "N72": 0.01}, "work_function_eV": 4.0, "cell's_moment_by_method_muB": {"r²SCAN+rVV10": 2.1, "rev-vdW-DF2": 0.0, "RPBE": 0.0}, "dipole_e_Å": 0.68, "other_bonds_since_the_reactants": "Rh50–Si65, Rh51–Si65, Rh51–H66, Rh56–H79, Rh57–H68, Rh58–H68, Rh59–H83, Rh60–N72 and 2 more formed, and Si65–H66 and Si65–H68 parted"}]}, "structures": {"about": "Positions in Å of the reacting groups and the atoms that hold them, with the vacuum along +z. The slab is periodic in its plane, so two bonded atoms may be printed a cell apart. The minima and saddles are r²SCAN+rVV10's.", "the surface before the step": "Rh50 4.02 -0.77 12.50; Rh51 2.68 1.55 12.50; Rh55 5.36 1.55 12.50; Rh56 4.02 3.87 12.50; Rh57 5.36 6.19 12.50; Rh58 9.37 -0.77 12.50; Rh59 8.04 1.55 12.50; Rh60 6.70 3.87 12.50; Rh62 1.34 -0.77 12.50", "the surface after the step": "Rh50 4.09 -0.80 12.56; Rh51 2.67 1.62 12.64; Rh55 5.42 1.59 12.67; Rh56 3.99 3.91 12.46; Rh57 -0.01 -3.12 12.51; Rh58 -1.37 -0.78 12.52; Rh59 8.08 1.53 12.45; Rh60 6.72 3.83 12.61; Rh62 1.30 -0.80 12.59; Si65 2.71 -0.07 14.20; H66 2.48 1.95 14.19; H67 2.67 -0.09 15.70; H68 0.00 -1.53 13.54; C69 5.50 4.85 15.64; C70 5.10 3.47 15.14; C71 4.48 2.65 16.26; N72 6.12 2.76 14.32; C73 7.22 2.11 15.08; C74 8.01 3.03 16.00; C75 6.87 0.78 15.76; H76 6.10 4.81 16.56; H77 6.07 5.40 14.89; H78 4.60 5.42 15.86; H79 4.26 3.65 14.43; H80 4.25 1.64 15.94; H81 3.56 3.14 16.58; H82 5.14 2.60 17.13; H83 8.00 1.82 14.32; H84 7.46 3.25 16.92; H85 8.25 3.97 15.50; H86 8.94 2.54 16.28; H87 7.80 0.21 15.90; H88 6.41 0.92 16.74; H89 6.21 0.19 15.13"}, "notes_on_the_results": {"doubts": ["In r²SCAN+rVV10 this slab is slightly lower with weak magnetic moments, which are probably an artefact of the functional.", "By the surface after the step, Rh50–Si65, Rh51–Si65, Rh51–H66, Rh57–H68, Rh58–H68, Rh62–Si65 and Rh62–H68 formed, and Si65–H66 and Si65–H68 parted too. The equation doesn't show that, and the energies include it.", "In the surface after the step the molecule comes within 2.8 Å of its periodic image, so the values are those of a crowded layer."]}, "run_times": ["search for the step's paths with the learned potential PET-MAD and D3(BJ), 2 runs (89 atoms): 6,198 to 7,708 s each on 16 vCPUs (AMD EPYC).", "first guesses at the step's saddles with the learned potential PET-MAD and D3(BJ), 2 runs (89 atoms): 474 to 562 s each on 16 vCPUs (AMD EPYC).", "searches for saddles and their ends with a learned potential, and not DFT, 2 runs (89 atoms): 131 to 200 s each on one shared H100.", "relaxations with a learned potential, and not DFT, 3 runs (89 atoms): 54 to 56 s each on one shared H100.", "search for the lowest product with the learned potential PET-MAD and D3(BJ) (89 atoms): 392 s on 16 vCPUs (AMD EPYC).", "checks of the proposed structures with the learned potential PET-MAD and D3(BJ) (89 atoms): 18 s on 8 vCPUs (Intel Xeon).", "r²SCAN+rVV10 relaxation in our DFT code, with the learned potential PET-MAD choosing the steps, 3 runs (64 to 89 atoms): 170 to 844 s each on 16 vCPUs (AMD EPYC, Intel Xeon).", "r²SCAN+rVV10 single point in our DFT code, with a search for lower electronic states, 3 runs (64 to 89 atoms): 416 to 2,194 s each on 16 vCPUs (AMD EPYC).", "r²SCAN+rVV10 relaxation of a molecule in our DFT code, with the learned potential PET-MAD choosing the steps (25 atoms): 37 s on 8 vCPUs (AMD EPYC).", "r²SCAN+rVV10 single point of a molecule in our DFT code, with a search for lower electronic states (25 atoms): 50 s on 8 vCPUs (AMD EPYC).", "rev-vdW-DF2 single point of a molecule in our DFT code, with a search for lower electronic states (25 atoms): 27 s on 8 vCPUs (AMD EPYC).", "RPBE single point of a molecule in our DFT code, with a search for lower electronic states (25 atoms): 16 s on 8 vCPUs (AMD EPYC).", "rev-vdW-DF2 single point in our DFT code, with a search for lower electronic states, 2 runs (64 to 89 atoms): 229 to 252 s each on 16 vCPUs (AMD EPYC).", "RPBE single point in our DFT code, with a search for lower electronic states, 2 runs (64 to 89 atoms): 229 to 422 s each on 16 vCPUs (AMD EPYC, Intel Xeon).", "r²SCAN+rVV10 force constants by finite differences in our DFT code, 2 runs (64 to 89 atoms): 913 to 6,342 s each on 16 vCPUs (AMD EPYC, Intel Xeon).", "r²SCAN+rVV10 force constants by finite differences in our DFT code (25 atoms): 372 s on 8 vCPUs (AMD EPYC)."]}